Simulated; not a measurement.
{"step": "MoBr2* + H* → MoBr* + HBr*", "face": "Mo(111)", "about": "Part of a network of reactions for the thermal atomic layer deposition of Mo on itself. The slab was cut from the crystal at rev-vdW-DF2's lattice (a = 3.149 Å), and is 9.7 Å thick, with its lowest 50% of atoms held. In rev-vdW-DF2 its surface energy is 8% above that of the lowest face that was tried, (110). In rev-vdW-DF2's tests of this slab with Cl, CO and an adatom, a finer k-mesh than the energies' moved an energy of adsorption by up to 0.03 eV (1.5%), a wider cell (where the site was the same) by 0.010 eV (0.6%), and more held layers by 0.06 eV (3.7%), where the percentages are of those energies' mean size.", "method": "Plane-wave PAW DFT in our DFT code. rev-vdW-DF2 made the structures and vibrations, from starts that learned potentials proposed, and r²SCAN+rVV10, optB88-vdW and RPBE are single points on those structures. optB88-vdW is close kin to rev-vdW-DF2, so their agreement shows little, and RPBE has no dispersion, so it binds large fragments too weakly. A star marks what is adsorbed. Each fragment is alone in its cell on a clean face, where a film that grows is crowded and rough. Energies are electronic, with no zero-point energy unless they say so. The slab is Mo84, with its lowest 42 atoms held, in a cell of 1.20 nm² by 25 Å, with a dipole correction. Its k-mesh is 2×2 shifted for structures and 3×3 shifted for energies, which are extrapolated from a Gaussian smearing of 0.2 eV. Each energy had a search for lower electronic states. rev-vdW-DF2's also tested for a magnet, and the other methods have spin only where it found one. Wavenumbers are with the slab held still, so by the reduced mass the stretch of a bond to one of its atoms is too low, by up to about half where that atom is much the lighter. Reactants and products are each at their lowest found, and apart, from runs that aren't among those timed here. Atoms count as bonded within 1.22 times the sum of their covalent radii plus 0.1 Å, and hollows of different stacking aren't told apart.", "search": "The learned potential PET-MAD began 36 scans and 80 guesses with the bonds half made, and refined the lowest. DFT tried 1 of the lowest paths, and a lower one may exist. Moves between sites and conformers are taken to be faster than the step. One calculator jumped between all these structures, which is the likely cause of any warning on its trajectory's energy.", "known_errors": ["Against 15 barriers of small molecules on Ru, Rh, Ir and NiAl, derived from measurements (three are those of functionals that match molecular beams, one of them RPBE), the mean absolute error was 0.41 eV (46% of the mean size) in rev-vdW-DF2, 0.50 (55%) in r²SCAN+rVV10, 0.35 (39%) in optB88-vdW and 0.16 (18%) in RPBE. On average rev-vdW-DF2 put the 7 from the gas 0.56 eV (77%) too low, the 5 splittings on the surface 0.29 eV (31%) too low and the 3 recombinations 0.28 eV (22%) too high. In rev-vdW-DF2, 29 differences between them of over 0.2 eV (0.87 on average) were 58% off, and 86% had the right sign. So rev-vdW-DF2 missed our pass mark (0.2 eV and 25%, with differences under 50% off and 85% right in sign). RPBE met it. Trends between faces are barely tested. No measured case had a halogen, a precursor or a large ligand, or was on Mo or a silicide.", "In all 26 whole reactions that were checked against tabulated enthalpies (of metal halides, carbonyls and RuO₄), all four methods put the way from the gaseous precursor to the film too far uphill, by a mean 1.6 to 1.9 eV a molecule (47% to 57% of the mean size). Their spread doesn't show this error, and how it's shared among the steps is unknown.", "A random 162 steps were searched again on PET-MAD alone, about three times as hard and from another seed. In rev-vdW-DF2 its top was over 0.1 eV lower (about 14% of a typical barrier) in 24, and that much higher in 11. Only 10 of the lower ones were converged saddles that lead to the products, and those were at most 0.5 eV lower.", "As a test of the program alone, VASP made r²SCAN+rVV10 single points on the same structures for 1099 steps of smaller fragments without spin. Its barriers differed from our DFT code's by a mean 0.004 eV (0.6% of their mean size), and by at most 0.03."], "outcome": "On the lowest proposed path DFT found no saddle, and its products relaxed straight back to the reactants. The path may rise further, so the barrier is a lower bound for it. The top is no stationary point: DFT relaxed it with its reacting coordinates held where PET-MAD's path was highest, and with springs on any other bond within the adsorbate that was about to part.", "reaction_energy_eV": {"rev-vdW-DF2": 2.35, "r²SCAN+rVV10": 2.6, "optB88-vdW": 2.36, "RPBE": 2.27, "range": "0.33 eV, 14% of their mean size (0.25 eV without RPBE)", "signs": "agree"}, "in_rev-vdW-DF2": {"apart": {"MoBr2*": "Mo to 7 Mo; Br to 1 Mo (×2)", "H*": "H to 2 Mo", "MoBr*": "Mo to 7 Mo; Br to 1 Mo", "HBr*": "Br to 1 Mo"}, "along_the_path": {"before": {"eV_against_the_top_on_the_structures_mesh": -2.26, "parting_Mo1–Br3_Å": 2.79, "forming_Br3–H4_Å": 3.41, "bonded": "Mo to 7 Mo; Br to 2 Mo (×2); H to 2 Mo"}, "top": {"eV_against_the_top_on_the_structures_mesh": 0.0, "parting_Mo1–Br3_Å": 4.51, "forming_Br3–H4_Å": 1.55, "bonded": "Mo to 7 Mo; Br to 2 Mo; Br to 1 Mo"}}, "at_the_top": {"bonds_to_the_slab_Å": {"Mo1–Mo(s)": [2.41, 2.66, 2.72, 2.73, 3.0, 3.0, 3.02], "Br2–Mo(s)": [2.72, 2.79], "Br3–Mo(s)": [2.86]}, "own_bonds_Å": {"Mo1–Br2": 2.76, "Br3–H4": 1.55}, "bader_charge_e": -0.94, "bader_charges_e": {"Mo1": 0.01, "Br2": -0.55, "Br3": -0.37, "H4": -0.03}, "work_function_eV": {"clean": 4.27, "with_it": 4.31}, "d_band_centre_of_the_bonded_atoms_when_clean_eV": -0.16, "largest_move_of_a_slab_atom_Å": 0.13, "wavenumbers_cm-1": "374i 281i 70i 50 67 75 103 114 126 154 212 1013", "structure_Å": "Mo1 0.00 0.00 0.84; Br2 1.48 -2.00 2.03; Br3 -4.23 -1.02 2.03; H4 -3.92 -2.09 0.93; Mo(s) 0.01 -0.01 -1.57; Mo(s) -2.55 0.50 -0.70; Mo(s) 1.71 1.94 -0.68; Mo(s) 0.83 -2.46 -0.65; Mo(s) -1.77 -1.92 0.08; Mo(s) -0.86 2.40 0.08; Mo(s) 2.59 -0.45 0.09; Mo(s) -5.02 0.91 0.07"}}, "notes": ["In rev-vdW-DF2, r²SCAN+rVV10, optB88-vdW the top lies below the reactants or the products, so the barrier is only the rise to the higher of those."], "run_times": ["a search for a fragment's poses with the learned potential PET-MAD (87 atoms): 741 s on 16 vCPUs (Intel Xeon).", "a search for a step's saddles with the learned potential PET-MAD (88 atoms): 2,512 s on 16 vCPUs (AMD EPYC).", "rev-vdW-DF2 search for a saddle and its ends in our DFT code, with the learned potential PET-MAD choosing the steps (88 atoms): 3,134 s on 16 vCPUs (Intel Xeon).", "rev-vdW-DF2 relaxation of a slab in our DFT code (84 atoms): 71 s on 16 vCPUs (Intel Xeon).", "rev-vdW-DF2 single point on a slab in our DFT code, with a search for lower electronic states, 3 runs (84 to 88 atoms): 55 to 929 s each on 16 vCPUs (AMD EPYC, Intel Xeon).", "r²SCAN+rVV10 single point on a slab in our DFT code, with a search for lower electronic states, 2 runs (84 to 88 atoms): 183 to 381 s each on 16 vCPUs (AMD EPYC, Intel Xeon).", "optB88-vdW single point on a slab in our DFT code, with a search for lower electronic states, 2 runs (84 to 88 atoms): 81 to 238 s each on 16 vCPUs (Intel Xeon).", "RPBE single point on a slab in our DFT code, with a search for lower electronic states, 2 runs (84 to 88 atoms): 91 to 168 s each on 16 vCPUs (Intel Xeon).", "rev-vdW-DF2 force constants of an adsorbate by finite differences in our DFT code (88 atoms): 939 s on 16 vCPUs (Intel Xeon)."]}